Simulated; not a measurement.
{"formula": "YCo3B2", "space_group": "P6/mmm", "property": "relaxed structure and ground state", "method": {"name": "rVV10", "program": "VASP 6.6.1", "in_general": "The crystal is relaxed with density functional theory in VASP, a plane-wave PAW code, using rVV10, a nonlocal van der Waals functional, with spin. DFT starts from a learned potential's guess (PET-MAD or PET-OMat) where that lies near the starting structure, and from the starting structure too where the guess goes far. A few collinear magnetic orders are tried wherever a moment survives, and the relaxation keeps the starting symmetry unless such an order lowers it. All this is at 0 K, for perfectly ordered crystals, without zero-point energy, spin–orbit coupling or a Hubbard U. VASP gives the energies, forces and stresses, and our own optimiser moves the atoms and the cell, with the stress corrected for the finite cutoff."}, "structure": {"cell": {"a": 5.02, "c": 3.036}, "sites": [["Y", "1a", 0, 0, 0], ["Co", "3g", 0.5, 0, 0.5], ["B", "2c", "1/3", "2/3", 0]], "relaxed_in": "rVV10", "starting_structure": "a measured one from the Crystallography Open Database", "before_relaxation": {"space_group": "P6/mmm", "cell": {"a": 5.051, "c": 3.035}, "sites": [["Y", "1a", 0, 0, 0], ["Co", "3g", 0.5, 0, 0.5], ["B", "2c", "1/3", "2/3", 0]]}}, "values": {"volume_Å3_per_atom": 11.04, "density_g_per_cm3": 7.2, "formation_energy_eV_per_atom": -0.453, "band_gap_eV": 0.0, "magnetic_order": "none"}, "measured": ["Measured at an unlisted temperature: a = 5.051 Å and c = 3.035 Å (Ido et al., Journal of Applied Physics, 1994; COD 1510628). The relaxed volume is 1.2% smaller."], "notes_on_the_results": {"notes": ["Relaxed YCo₃B₂: space group P6/mmm, 6 atoms in the primitive cell, 11.04 Å³ per atom, 7.20 g/cm³", "Neighbours: Y has 6 B at 2.90 Å, 12 Co at 2.93 Å and 2 Y at 3.04 Å. Co has 4 B at 2.10 Å, 4 Co at 2.51 Å and 4 Y at 2.93 Å. B has 6 Co at 2.10 Å and 3 Y at 2.90 Å [BCo₆Y₃ tricapped trigonal prism].", "Formation energy: −0.453 eV per atom, from hcp Y (space group P6_3/mmc), ferromagnetic hcp Co (space group P6_3/mmc) and α-rhombohedral B (space group R-3m).", "Magnetism: no moments. No lower state came from starting with parallel or opposed spins.", "Band gap (rVV10): none, so it is a metal. The density of states at the Fermi level, averaged over about 0.1 eV, is 0.53 per eV per atom."]}, "run_times": {"this_calculation": ["VASP, rVV10 single point, 11 runs: from 32 s (6 atoms, 528 k-points, light settings) to 5.0 min (12 atoms, 264 k-points, spin-polarised, light settings) on 16 vCPUs, summing to 19 min.", "The learned potential PET-OMat, finite-difference Hessian to precondition DFT's relaxation, 2 runs (6 atoms): 7 to 8 s each on 4 vCPUs (Intel Xeon).", "VASP, rVV10 relaxation, 2 runs (6 atoms): 2.4 min (832 k-points, 3 steps) and 2.7 min (360 k-points, 4 steps) on 16 vCPUs (AMD EPYC).", "VASP, rVV10 single point, with its SCF unconverged, 4 runs (12 atoms, 294 k-points, spin-polarised, light settings): 30 to 58 min each on 16 vCPUs, summing to 3.1 h.", "VASP, check of an input that wasn't run, unfinished, 2 runs: 1 to 2 s each on 16 vCPUs (AMD EPYC).", "VASP, rVV10 single point with band energies (6 atoms, 832 k-points, bands at 168 k-points): 86 s on 16 vCPUs (AMD EPYC).", "Together these used 56 vCPU-hours."]}}